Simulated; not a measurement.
{"formula": "CaGeO3", "space_group": "I4_1/a", "property": "point defect", "of": {"defect": "F on O's site", "site": ["O", "16f", 0.0677, 0.3332, 0.0331]}, "method": {"name": "HSE06 supercell at one k-point, with the atoms held where r²SCAN left them after a search in PBEsol, and corrected for its size", "program": "VASP 6.6.1, with our DFT code for the band gap and the permittivities, and pydefect 0.10.1 for the correction"}, "notes": ["Only the nearest neighbours are listed, so longer bonds may be left out.", "The remaining notes are on the crystal's structure and ground state.", "The measured crystal that matches it was made under high pressure, and may be only metastable at normal pressure.", "The gap in r²SCAN is typically 20 to 30% too narrow, by our tests."], "caution": "Some of these results are doubtful; see the notes after them.", "values": {"host_band_gap_eV": 4.58, "stable_charges": null, "transition_levels": [{"charges": "+1/-1", "above_valence_band_eV": null, "below_conduction_band_eV": null}]}, "structure": {"origin_choice": 2, "cell": {"a": 12.519, "c": 12.363}, "sites": [["Ca", "8c", 0, 0, 0], ["Ca", "8e", 0, 0.25, 0.373], ["Ca", "16f", 0.1244, 0.0034, 0.2473], ["Ge", "4a", 0, 0.25, 0.125], ["Ge", "4b", 0, 0.25, 0.625], ["Ge", "8d", 0, 0, 0.5], ["Ge", "16f", 0.1266, 0.0148, 0.7429], ["O", "16f", 0.0305, 0.0666, 0.8292], ["O", "16f", 0.0406, 0.1468, 0.5346], ["O", "16f", 0.0423, 0.4569, 0.3606], ["O", "16f", 0.0677, 0.3332, 0.0331], ["O", "16f", 0.1391, 0.4739, 0.5563], ["O", "16f", 0.1717, 0.0384, 0.0503]], "relaxed_in": "r²SCAN", "starting_structure": "a measured one from the Crystallography Open Database"}, "ground_state": {"method": "r²SCAN", "program": "our DFT code", "energy_above_hull_meV_per_atom": 0, "magnetic_order": "none"}, "notes_on_the_results": {"notes": ["Charges from +1 to −1 were calculated, in a supercell of 80 atoms whose images lie 10.8 Å apart. There, at one mean-value k-point, away from Γ, VASP relaxed twelve defect structures with PBEsol, and then, with r²SCAN, the best at each charge that the defect held. A relaxation stops, often at its first step in the second functional, once it is predicted to gain under 4 meV more in the first or 8 meV in the second, and that gain is counted. One that runs out of steps may have up to 50 meV left. The size correction (after Kumagai and Oba) uses a static permittivity of 10.0 to 10.4 by axis. Of three sites it is on the one that is lowest at a charge of +1, by 0.60 and 0.77 eV in PBEsol. Its other charges were started only there, and on another site its levels may differ. Of the six sites that O has, only three were calculated.", "VASP then ran HSE06 on three of the defect's structures and on the perfect cell, with the atoms held. Those are the states that were stable in r²SCAN or might become so, and the hybrid hasn't tested any other charge. The valence-band top is the perfect cell's highest level, moved by r²SCAN's step from its k-point to the true top, and the gap of 4.6 eV is HSE06's by our DFT code.", "As the Fermi level rises through the gap, the defect's charge seems to go from +1 to −1. (+1/−1) isn't settled: at a charge of 0, the study in r²SCAN, with self-interaction taken out, traps its electron, and the hybrid binds it less than that study does, and by under 0.6 eV if at all, on a structure from that study. Whatever that state's energy, the charges +1 and −1 cross 4.29 eV above the valence-band top and 0.29 eV below the conduction-band bottom, so the donor level is at least that deep. The charge of −1 may not be stable at all, since the state at a charge of 0 may lie lower.", "Counting from the valence-band top, the study from r²SCAN's energies, in the same gap, has (+1/0) at 3.89 eV; (0/−1) unsettled at 4.50 eV. That study's energy at a charge of 0 isn't plain r²SCAN's, whose self-interaction tends to spread a carrier. The trapped electron's energy is taken from its orbital, as calculated in the same structure without that carrier. Not all of that study's levels are settled.", "At a charge of +1, it has 1 Ge at 1.90 Å and 3 Ca at 2.39 to 2.52 Å, where O had 1 Ge at 1.76 Å and 3 Ca at 2.29 to 2.35 Å. At a charge of −1, it has 4 Ca at 2.14 to 2.56 Å and 3 O at 2.38 to 2.54 Å, where O had 1 Ge at 1.76 Å and 3 Ca at 2.29 to 2.35 Å (of which 1 Ge is now 3.03 Å away), and lies 1.5 Å off the site.", "With self-interaction taken out, the study in r²SCAN traps an electron 0.68 eV from the conduction-band bottom, at a charge of 0. Methods can differ by half an eV or more on such a carrier, even on one structure.", "At a charge of −1 the extra electrons spread widely from each of the search's usual starting structures that settled in PBEsol, whose conduction band lies too low. So three distorted starting structures were relaxed again at a k-point where that band lies 0.61 eV higher. The lowest structure that kept those electrons localised was relaxed in r²SCAN at the usual k-point, and kept them there too.", "These further numbers aren't settled. A state at a charge of 0 isn't counted, since a carrier is bound less than in r²SCAN with its self-interaction taken out. If it is counted, then by HSE06's own states, at +1, 0 and −1, (+1/0) lies 0.03 eV inside the conduction band.", "HSE06 often makes so wide a gap too narrow, by a few tenths of an eV or, in the widest, by over 2 eV, so levels may lie further from one edge or both than is given, and one just inside the true gap may be missed."], "on_the_method": {"known_error": "Twenty donors' levels were 0.13 eV from measured ones on average, but the eight deeper than 0.1 eV were 0.3 off and the worst 1.2."}}, "run_times": {"this_property": ["Our DFT code, r²SCAN single point (80 atoms, 16 k-points): 16 s on 16 vCPUs (AMD EPYC).", "Our DFT code, HSE06 single point (80 atoms, 4 k-points): 3.2 min on 32 vCPUs (AMD EPYC).", "Our DFT code, r²SCAN single point with band energies (80 atoms, 3×3×3 k-mesh, bands at 4 k-points): 24 s on 16 vCPUs (AMD EPYC).", "Our DFT code, r²SCAN DFPT Γ-point phonons, permittivity and Born charges with their ground state (80 atoms, 16 k-points, further k-points of its own for the field's response): 5.7 min on 16 vCPUs (AMD EPYC).", "pydefect, finite-size charge corrections, 17 runs: 2 to 3 s each on 4 vCPUs, summing to 36 s.", "Its runs, timed or not, include those on the perfect crystal, and the semilocal search for the defect's structures."]}}